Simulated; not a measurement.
{"step": "Zn(C2H5)(acac)* → Zn(acac)* + C2H5*", "abbreviations": {"acac": "acetylacetonate, C5H7O2"}, "face": "Pt(111)", "about": "Part of a network of reactions for the thermal atomic layer deposition of Pt on itself. The slab was cut from the crystal at rev-vdW-DF2's lattice (a = 3.954 Å), and is 6.8 Å thick, with its lowest 50% of atoms held. In rev-vdW-DF2's tests of this slab with Cl, CO and an adatom, a finer k-mesh than the energies' moved an energy of adsorption by up to 0.02 eV (1.5%), a wider cell (where the site was the same) by 0.03 eV (1.7%), and more held layers by 0.04 eV (2.7%), where the percentages are of those energies' mean size.", "method": "Plane-wave PAW DFT in our DFT code. rev-vdW-DF2 made the structures and vibrations, from starts that learned potentials proposed, and r²SCAN+rVV10, optB88-vdW and RPBE are single points on those structures. optB88-vdW is close kin to rev-vdW-DF2, so their agreement shows little, and RPBE has no dispersion, so it binds large fragments too weakly. A star marks what is adsorbed. Each fragment is alone in its cell on a clean face, where a film that grows is crowded and rough. Energies are electronic, with no zero-point energy unless they say so. The slab is Pt100, with its lowest 50 atoms held, in a cell of 1.69 nm² by 25 Å, with a dipole correction. Its k-mesh is 2×2 shifted for structures and 2×2 shifted for energies, which are extrapolated from a Gaussian smearing of 0.2 eV. Each energy had a search for lower electronic states. rev-vdW-DF2's also tested for a magnet, and the other methods have spin only where it found one. Wavenumbers are with the slab held still, so by the reduced mass the stretch of a bond to one of its atoms is too low, by up to about half where that atom is much the lighter. Reactants and products are each at their lowest found, and apart, from runs that aren't among those timed here. Free molecules and solids were relaxed in rev-vdW-DF2 too, in cells and meshes of their own, and each method has one cutoff for them and the slab. Atoms count as bonded within 1.22 times the sum of their covalent radii plus 0.1 Å, and hollows of different stacking aren't told apart.", "search": "The learned potential PET-MAD began 18 scans and 40 guesses with the bonds half made, and refined the lowest, which it also tried at 24 other places. Another learned potential climbed from 32 copies of the lowest tops. DFT tried 3 of the lowest paths, and a lower one may exist. Moves between sites and conformers are taken to be faster than the step. One calculator jumped between all these structures, which is the likely cause of any warning on its trajectory's energy.", "known_errors": ["Against 15 barriers of small molecules on Ru, Rh, Ir and NiAl, derived from measurements (three are those of functionals that match molecular beams, one of them RPBE), the mean absolute error was 0.41 eV (46% of the mean size) in rev-vdW-DF2, 0.50 (55%) in r²SCAN+rVV10, 0.35 (39%) in optB88-vdW and 0.16 (18%) in RPBE. On average rev-vdW-DF2 put the 7 from the gas 0.56 eV (77%) too low, the 5 splittings on the surface 0.29 eV (31%) too low and the 3 recombinations 0.28 eV (22%) too high. In rev-vdW-DF2, 29 differences between them of over 0.2 eV (0.87 on average) were 58% off, and 86% had the right sign. So rev-vdW-DF2 missed our pass mark (0.2 eV and 25%, with differences under 50% off and 85% right in sign). RPBE met it. Trends between faces are barely tested. No measured case had a halogen, a precursor or a large ligand, or was on Mo or a silicide.", "In all 26 whole reactions that were checked against tabulated enthalpies (of metal halides, carbonyls and RuO₄), all four methods put the way from the gaseous precursor to the film too far uphill, by a mean 1.6 to 1.9 eV a molecule (47% to 57% of the mean size). Their spread doesn't show this error, and how it's shared among the steps is unknown.", "A random 162 steps were searched again on PET-MAD alone, about three times as hard and from another seed. In rev-vdW-DF2 its top was over 0.1 eV lower (about 14% of a typical barrier) in 24, and that much higher in 11. Only 10 of the lower ones were converged saddles that lead to the products, and those were at most 0.5 eV lower.", "As a test of the program alone, VASP made r²SCAN+rVV10 single points on the same structures for 1099 steps of smaller fragments without spin. Its barriers differed from our DFT code's by a mean 0.004 eV (0.6% of their mean size), and by at most 0.03."], "outcome": "In DFT a rough band between a minimum of the reactants and one of the products showed no saddle above both, so the top is the highest minimum on it.", "reaction_energy_eV": {"rev-vdW-DF2": -0.63, "r²SCAN+rVV10": -0.54, "optB88-vdW": -0.7, "RPBE": -0.9, "range": "0.36 eV, 52% of their mean size (0.16 eV without RPBE)", "signs": "agree"}, "in_rev-vdW-DF2": {"apart": {"Zn(C2H5)(acac)*": "Zn to 3 Pt; C to 1 Pt (×3); O to 1 Pt", "Zn(acac)*": "Zn to 3 Pt; C to 1 Pt", "C2H5*": "C to 1 Pt"}, "along_the_path": {"before": {"eV_against_the_top_on_the_structures_mesh": 0.0, "parting_Zn1–C2_Å": 2.71, "bonded": "Zn to 3 Pt; C to 1 Pt (×2)"}, "top": {"eV_against_the_top_on_the_structures_mesh": 0.0, "parting_Zn1–C2_Å": 2.96, "bonded": "Zn to 3 Pt; C to 1 Pt (×2)"}, "after": {"eV_against_the_top_on_the_structures_mesh": 0.0, "parting_Zn1–C2_Å": 2.96, "bonded": "Zn to 3 Pt; C to 1 Pt (×2)"}}, "at_the_top": {"bonds_to_the_slab_Å": {"Zn1–Pt(s)": [2.5, 2.51, 2.95], "C2–Pt(s)": [2.1], "C15–Pt(s)": [2.2]}, "own_bonds_Å": {"C2–C5": 1.52, "C9–C13": 1.5, "Zn1–O14": 2.04, "C13–O14": 1.26, "C13–C15": 1.48, "C15–C17": 1.49, "C17–C18": 1.5, "Zn1–O22": 2.04, "C17–O22": 1.26}, "bader_charge_e": 0.62, "bader_charges_e": {"Zn1": 0.95, "C2": -0.06, "C5": 0.02, "C9": 0.0, "C13": 0.85, "O14": -1.12, "C15": -0.11, "C17": 0.85, "C18": 0.0, "O22": -1.12}, "work_function_eV": {"clean": 5.94, "with_it": 4.88}, "d_band_centre_of_the_bonded_atoms_when_clean_eV": -2.17, "largest_move_of_a_slab_atom_Å": 0.32, "wavenumbers_cm-1": "32 39 58 65 72 93 98 108 132 135 146 152 166 229 238 239 247 250 308 369 439 461 506 556 613 658 673 848 881 885 925 950 969 985 998 1001 1009 1140 1153 1191 1192 1309 1335 1340 1351 1392 1393 1408 1414 1415 1416 1437 1504 1552 2890 2902 2922 2925 2949 2966 2982 2983 2992 3010 3052 3052", "structure_Å": "Zn1 0.00 0.00 2.02; C2 2.48 -1.57 2.38; H3 3.15 -2.44 2.47; H4 1.50 -1.90 2.78; C5 3.05 -0.38 3.13; H6 3.15 -0.64 4.20; H7 2.42 0.53 3.06; H8 4.05 -0.11 2.76; C9 -1.59 3.57 3.43; H10 -2.06 3.51 4.43; H11 -0.67 4.15 3.51; H12 -2.31 4.06 2.76; C13 -1.30 2.17 2.97; O14 -0.15 1.69 3.16; C15 -2.41 1.37 2.40; H16 -3.36 1.91 2.45; C17 -2.53 0.00 2.97; C18 -3.87 -0.46 3.44; H19 -4.06 -0.02 4.44; H20 -3.90 -1.55 3.51; H21 -4.67 -0.10 2.76; O22 -1.53 -0.74 3.16; Pt(s) -0.58 -1.35 -0.01; Pt(s) -2.04 1.17 0.24; Pt(s) 0.87 1.16 -0.02; Pt(s) 2.25 -1.31 0.31"}}, "notes": ["Whatever has over nine atoms other than H is in a wider cell than the rest. Each energy is taken against its own cell's clean slab.", "Another path has a saddle in rev-vdW-DF2, at +0.54 eV from this top.", "No barrier was sought between the gas and its adsorbed state.", "In rev-vdW-DF2, r²SCAN+rVV10, optB88-vdW, RPBE the top lies below the reactants or the products, so the barrier is at least the rise to the higher of those."], "doubts": ["Some of these results are doubtful; see the notes after them."], "notes_on_the_results": {"doubts": ["Zn(C2H5)(acac)* is 0.42 eV higher in rev-vdW-DF2 in the lowest pose found with no bond past the usual limit.", "Zn(C2H5)(acac)* has a pose 0.32 eV lower in rev-vdW-DF2 that counts as broken, though its Zn–C distance is only 2.66 Å, so its energy depends on where a bond is taken to end."]}, "run_times": ["a search for a fragment's poses with the learned potential PET-MAD (122 atoms): 1,779 s on 16 vCPUs (Intel Xeon).", "a search for a step's saddles with the learned potential PET-MAD (122 atoms): 2,529 s on 16 vCPUs (Intel Xeon).", "rev-vdW-DF2 search for a saddle and its ends in our DFT code, with the learned potential PET-MAD choosing the steps, 2 runs (122 atoms): 1,523 to 2,337 s each on 16 vCPUs (AMD EPYC).", "rev-vdW-DF2 relaxation of a slab in our DFT code (100 atoms): 124 s on 16 vCPUs (Intel Xeon).", "rev-vdW-DF2 single point on a slab in our DFT code, with a search for lower electronic states, 3 runs (100 to 122 atoms): 39 to 723 s each on 16 vCPUs (AMD EPYC).", "r²SCAN+rVV10 single point on a slab in our DFT code, with a search for lower electronic states, 2 runs (100 to 122 atoms): 258 to 312 s each on 16 vCPUs (AMD EPYC).", "optB88-vdW single point on a slab in our DFT code, with a search for lower electronic states, 2 runs (100 to 122 atoms): 83 to 94 s each on 16 vCPUs (AMD EPYC).", "RPBE single point on a slab in our DFT code, with a search for lower electronic states, 2 runs (100 to 122 atoms): 174 to 198 s each on 16 vCPUs (Intel Xeon).", "searches for saddles and their ends with a learned potential, and not DFT (122 atoms): 20 s on one shared H100.", "rev-vdW-DF2 force constants of an adsorbate by finite differences in our DFT code, 4 runs (122 atoms): 1,303 to 4,388 s each on 16 vCPUs (AMD EPYC, Intel Xeon)."]}